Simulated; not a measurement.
{"formula": "ScMg2In", "space_group": "Cmcm", "property": "plasma frequency and Fermi velocity", "method": {"name": "r²SCAN", "program": "The DFT code and BoltzTraP2 26.3.1", "known_error": "In our tests on 28 metals, its plasma frequencies missed the measured ones by 13% in the median and were mostly too high, most of all in the magnets Fe and FeSn, at 1.7 and 2.6 times the measured."}, "notes": ["BoltzTraP2 interpolated the bands from 520 irreducible k-points. The sums over the Fermi surface are at 300 K, without spin–orbit coupling. The plasma frequency is Drude's, unscreened. All electrons are taken to have one mean free path λ, which isn't calculated. Correlations that make electrons heavier are left out."], "values": {"plasma_frequency_eV": 3.68, "rms_fermi_velocity_1e5_m_per_s": 5.14, "resistivity_times_mean_free_path_1e-16_ohm_m2": 20.3, "lowest_plasma_frequency_eV": 3.31, "highest_plasma_frequency_eV": 4.12, "resistivity_times_mean_free_path_along_best_axis_1e-16_ohm_m2": 17.3, "resistivity_times_mean_free_path_along_worst_axis_1e-16_ohm_m2": 26.5}, "structure": {"cell": {"a": 6.203, "b": 11.31, "c": 4.985}, "sites": [["Sc", "4c", 0, 0.1765, 0.25], ["Mg", "8g", 0.2464, 0.9239, 0.25], ["In", "4c", 0, 0.6689, 0.25]], "relaxed_in": "r²SCAN", "starting_structure": "a calculated one from the Open Quantum Materials Database"}, "ground_state": {"method": "r²SCAN", "program": "dft", "energy_above_hull_meV_per_atom": 8, "magnetic_order": "none"}, "notes_on_the_results": {"notes": ["The plasma frequency is 4.12 eV along a, 3.58 along c and 3.31 along b, with a root mean square of 3.68. On their own k-mesh, these sums have 0.43 states per eV and atom at the Fermi level.", "The resistivity times λ is 17.3 × 10⁻¹⁶ Ω m² along a, 19.2 along c and 26.5 along b, with a harmonic mean of 20.3.", "The remaining notes are on the crystal's structure and ground state.", "The crystal lies 8 meV per atom above another structure of this formula, one from Alexandria in space group P4/mmm."]}, "run_times": {"this_property": ["r²SCAN single point with band energies (8 atoms, 280 k-points, bands at 80 k-points): 13 s on 4 vCPUs (AMD EPYC).", "r²SCAN single point with band energies, 4 runs (8 atoms, 280 k-points): from 9 s (bands at 204 k-points) to 14 s (bands at 320 k-points) on 16 vCPUs (AMD EPYC), summing to 45 s.", "BoltzTraP2, band interpolation and Boltzmann transport, 3 runs (8 atoms, 4 bands): from 3 s (80 irreducible k-points) to 6 s (520 irreducible k-points) on 4 vCPUs (AMD EPYC), summing to 12 s.", "Together these used 14 vCPU-minutes."]}}